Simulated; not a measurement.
{"material": "amorphous Ge₁₆Se₅₇S₂₇", "family": "infrared chalcogenide glasses", "design": {"base": "Se", "second": "S", "second_percent": 27, "third": "Ge", "third_percent": 16, "fourth": null, "fourth_percent": 0}, "nominal_atomic_percent": {"Ge": 16.0, "S": 27.0, "Se": 57.0}, "method": "One cell of this glass, which learned potentials quenched from the melt and DFT then relaxed. One cell's values scatter about the glass's. The melts were cooled under a load, which was chosen to bring six trial glasses near their measured densities. So fast a quench leaves more disorder than a real glass has, and the composition may really crystallise or unmix. VASP then calculated the cells in r²SCAN+rVV10 at one k-point, without spin. A cell counts as relaxed if no force is over 0.15 eV/Å. A learned potential proposes how the ions follow a strain or a field, and directions in which it slides are pinned. That can leave one cell's modulus a fifth too high. The moduli are Voigt's averages, an upper bound. Neighbours are counted within 0.4 Å of the sum of their covalent radii but not across four-membered rings, and their means are over the atoms. The mean bond length averages each kind of bond's median. The formation energy is from the elements' crystals and molecules, whose runs had their own cutoff and k-meshes, with no correction. The electrons' responses are plain r²SCAN's. The spectrum is of independent electrons on a finer mesh, with the empty bands raised by HSE06's shift. Tauc's line is fitted where α is 100,000 to 400,000 per cm. The index is at 1550 nm, from that spectrum alone. The index leaves out the defects' absorption, below the Tauc gap or under 0.25 eV in r²SCAN. A nearly gapless cell's index can be a fifth from the others'.", "check_against_measurements": {"summary": "Against measurements on chalcogenide films and glasses, this method's mean error, and its root-mean-square error in a change, were: density 3% low and 4% (32 cases, and 1 with no value); Young's modulus 14% low and 20% (32 cases); index 7% high and 11% (18 cases); dielectric constant κ 4% high and 24% (8 cases, and 2 with no value); Tauc gap 22% low and 29% (27 cases). Over amorphous materials of all sorts, they were 1% high and 2% for 50 bond lengths, and 1% high and 13% for 53 coordination numbers. Between like materials the Tauc gap did no better than predicting no change. There were too few cases to judge dielectric constant κ. No formation energy or thermal conductivity was compared.", "properties": {"density": {"bar": "met", "least_change_taken_as_resolved": "10%"}, "Young's modulus": {"bar": "missed, with an error in a change of 20%, against a bar of 13% and 44% for predicting no change", "least_change_taken_as_resolved": "22%"}, "refractive index": {"bar": "missed, with an error in a change of 11%, against a bar of 3.5% and 22% for predicting no change", "least_change_taken_as_resolved": "13%"}, "mean bond length": {"bar": "missed, with an error in a change of 2.7% among films, against a bar of 2% and 22% for predicting no change", "least_change_taken_as_resolved": "4%"}, "mean coordination number": {"bar": "missed, with an error in a change of 13% (15% among films), against a bar of 10% and 69% for predicting no change", "least_change_taken_as_resolved": "17%"}}, "failed": {"Tauc gap, between like materials": "an error in a change of 29%, against a bar of 9% and 24% for predicting no change"}}, "atoms_in_the_cell": {"Ge": 16, "S": 27, "Se": 57}, "density_g_per_cm3": 3.589, "youngs_modulus_gpa": 11.116, "mean_coordination": 2.32, "mean_bond_length_angstrom": 2.303, "formation_energy_ev_per_atom": -0.065, "bulk_modulus_gpa": 10.982, "shear_modulus_gpa": 4.175, "failures": [], "structure_from_the_learned_potential": {"cubic_cell_side_angstrom": 14.367, "positions_angstrom": {"Ge": [[1.067, 7.82, 4.388], [2.447, 14.097, 12.234], [5.009, 11.559, 12.334], [13.439, 2.409, 7.759], [4.443, 8.341, 14.015], [11.067, 5.192, 13.056], [13.555, 10.362, 3.774], [13.364, 3.965, 10.847], [12.008, 0.519, 5.943], [11.054, 10.682, 1.695], [7.943, 12.931, 7.097], [1.808, 11.161, 10.717], [10.399, 3.148, 3.983], [6.774, 3.858, 3.961], [10.156, 8.319, 13.379], [4.953, 6.522, 7.739]], "S": [[13.541, 7.579, 5.579], [3.667, 1.199, 8.454], [6.436, 2.722, 2.014], [3.478, 12.616, 13.581], [4.428, 12.34, 5.92], [12.08, 7.205, 13.24], [11.693, 4.946, 4.349], [2.783, 6.78, 5.343], [5.065, 14.197, 8.633], [8.25, 1.818, 1.73], [3.188, 8.059, 12.203], [10.851, 0.916, 12.173], [14.169, 0.695, 6.537], [10.034, 12.691, 7.929], [3.144, 9.288, 1.232], [13.995, 2.05, 9.885], [0.758, 10.71, 12.648], [8.857, 5.351, 13.438], [7.838, 13.12, 4.862], [1.658, 13.346, 10.291], [1.395, 8.295, 0.929], [3.685, 2.361, 10.283], [4.173, 1.145, 11.801], [12.684, 9.205, 2.067], [1.354, 9.963, 3.895], [10.072, 10.427, 14.074], [2.869, 13.378, 2.563]], "Se": [[11.279, 12.601, 6.113], [7.649, 2.326, 11.48], [1.83, 6.441, 12.904], [10.555, 9.336, 9.805], [2.37, 10.142, 7.409], [7.749, 11.403, 10.299], [8.09, 8.573, 7.09], [9.899, 10.14, 3.703], [12.85, 9.659, 5.94], [4.625, 3.82, 5.005], [5.964, 8.114, 6.257], [0.235, 0.772, 0.977], [12.273, 12.459, 11.156], [10.762, 13.219, 12.915], [5.51, 6.652, 10.032], [1.215, 6.588, 2.331], [7.03, 0.678, 7.79], [13.703, 4.084, 4.659], [9.053, 8.331, 11.272], [8.833, 7.047, 0.493], [9.306, 0.907, 10.595], [12.254, 3.618, 0.006], [10.541, 6.071, 7.948], [7.79, 11.115, 3.918], [5.113, 6.194, 0.418], [6.16, 9.919, 13.659], [4.631, 10.936, 4.228], [7.378, 6.112, 3.414], [14.254, 4.485, 6.912], [0.162, 5.743, 9.793], [5.3, 6.821, 2.688], [13.127, 10.398, 11.704], [0.999, 2.891, 1.654], [11.536, 1.117, 3.708], [3.275, 2.443, 1.99], [8.464, 2.973, 5.374], [6.598, 11.319, 8.245], [2.338, 12.418, 6.542], [14.213, 3.992, 13.064], [7.384, 3.489, 9.425], [11.966, 7.653, 8.92], [4.086, 10.559, 10.398], [2.087, 5.089, 10.996], [12.113, 12.808, 1.404], [6.759, 13.022, 11.653], [0.607, 10.141, 8.922], [2.607, 7.054, 7.555], [11.091, 2.085, 7.458], [0.325, 0.45, 13.044], [4.823, 12.399, 2.402], [13.294, 12.695, 3.493], [9.661, 7.115, 6.06], [11.032, 4.305, 10.857], [9.675, 3.503, 1.739], [5.207, 4.17, 7.237], [7.69, 5.755, 9.693], [3.203, 0.845, 3.718]]}}, "structure_relaxed_by_dft": {"cubic_cell_side_angstrom": 14.456, "positions_angstrom": {"Ge": [[1.142, 7.876, 4.438], [2.465, 14.188, 12.343], [5.031, 11.651, 12.374], [13.447, 2.456, 7.795], [4.448, 8.386, 14.014], [11.137, 5.239, 13.096], [13.692, 10.413, 3.835], [13.419, 4.016, 10.895], [12.046, 0.541, 5.944], [11.182, 10.757, 1.736], [8.031, 13.09, 7.218], [1.826, 11.276, 10.816], [10.48, 3.225, 3.933], [6.84, 3.953, 3.994], [10.282, 8.391, 13.444], [5.0, 6.516, 7.823]], "S": [[13.665, 7.635, 5.575], [3.715, 1.2, 8.52], [6.49, 2.864, 2.013], [3.514, 12.696, 13.672], [4.372, 12.362, 6.05], [12.189, 7.243, 13.223], [11.839, 4.998, 4.235], [2.804, 6.701, 5.363], [5.12, 14.299, 8.697], [8.276, 1.908, 1.759], [3.15, 8.185, 12.211], [11.055, 0.932, 12.224], [14.212, 0.776, 6.531], [10.14, 12.832, 8.013], [3.171, 9.3, 1.184], [14.063, 2.107, 9.91], [0.814, 10.884, 12.803], [8.926, 5.438, 13.478], [7.937, 13.269, 4.968], [1.669, 13.471, 10.383], [1.412, 8.304, 0.947], [3.62, 2.347, 10.333], [4.151, 1.191, 11.89], [12.782, 9.245, 2.158], [1.427, 10.009, 3.894], [10.259, 10.507, 14.164], [2.793, 13.345, 2.598]], "Se": [[11.331, 12.71, 6.154], [7.75, 2.331, 11.7], [1.805, 6.52, 12.861], [10.721, 9.265, 9.758], [2.274, 10.085, 7.522], [7.828, 11.502, 10.376], [8.016, 8.637, 7.121], [9.964, 10.262, 3.726], [12.974, 9.71, 5.988], [4.769, 3.789, 5.167], [5.868, 8.16, 6.314], [0.259, 0.83, 1.015], [12.29, 12.411, 11.212], [10.945, 13.342, 12.996], [5.553, 6.753, 10.129], [1.309, 6.609, 2.38], [7.129, 0.723, 7.973], [13.804, 4.106, 4.656], [9.161, 8.533, 11.34], [8.92, 7.136, 0.45], [9.371, 0.916, 10.76], [12.354, 3.653, 14.389], [10.437, 6.004, 7.794], [7.86, 11.266, 4.031], [5.173, 6.196, 0.199], [6.17, 9.982, 13.664], [4.658, 10.956, 4.368], [7.226, 6.234, 3.389], [14.189, 4.558, 6.949], [0.037, 5.863, 9.849], [5.047, 6.431, 2.534], [13.29, 10.438, 11.913], [1.101, 2.927, 1.621], [11.575, 1.156, 3.704], [3.35, 2.344, 2.075], [8.587, 3.135, 5.394], [6.682, 11.452, 8.315], [2.262, 12.325, 6.609], [14.323, 4.048, 13.102], [7.476, 3.553, 9.678], [11.942, 7.473, 8.841], [4.105, 10.703, 10.411], [2.057, 5.236, 10.902], [12.297, 12.848, 1.46], [6.8, 13.115, 11.734], [0.555, 10.196, 9.103], [2.617, 6.767, 7.597], [11.094, 2.062, 7.489], [0.337, 0.419, 13.167], [4.759, 12.396, 2.494], [13.394, 12.757, 3.596], [9.6, 7.252, 6.019], [11.075, 4.282, 10.914], [9.764, 3.55, 1.687], [5.556, 4.212, 7.342], [7.727, 5.857, 9.876], [3.118, 0.741, 3.76]]}}, "run_times": ["melt and quench on a learned NEP in LAMMPS, and an anneal on PET-MAD-S 1.6, 6 runs (100 atoms): 920 to 1,473 s each on 4 vCPUs (AMD EPYC, Intel Xeon).", "r²SCAN+rVV10 relaxation in VASP, 6 runs (100 atoms): 378 to 858 s each on 16 vCPUs (AMD EPYC, Intel Xeon).", "r²SCAN response to a field in VASP, 4 runs (100 atoms): 1,060 to 3,981 s each on 16 vCPUs (AMD EPYC, Intel Xeon).", "r²SCAN+rVV10 force constants in VASP, 4 runs (100 atoms): 599 to 1,045 s each on 16 vCPUs (AMD EPYC, Intel Xeon).", "r²SCAN+rVV10 elastic constants in VASP, 6 runs (100 atoms): 863 to 1,765 s each on 16 vCPUs (AMD EPYC, Intel Xeon).", "HSE06 levels in VASP, 4 runs (100 atoms): 196 to 290 s each on 16 vCPUs (AMD EPYC).", "r²SCAN optical spectrum in VASP, 4 runs (100 atoms): 546 to 832 s each on 16 vCPUs (AMD EPYC, Intel Xeon)."]}